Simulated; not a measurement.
{"formula": "CsNa2InBr6", "space_group": "R3", "property": "band gap", "method": {"name": "HSE06, without phonons or spin–orbit coupling, but for the values that name the coupling", "program": "dft", "known_error": "In our tests on 31 oxides and halides of Zn, Cd, Ga, In, Ge, Sn or Sb, HSE06's gap was nearly always narrower than the measured one, by 0.55 eV on average."}, "notes": ["The change that spin–orbit coupling makes to the gap is from HSE06 made self-consistent with it.", "Coordinates of k are in the reciprocal axes of the conventional cell."], "values": {"band_gap_eV": 3.76, "gap_type": "indirect, but nearly direct", "valence_top_at": "zone-boundary point k = (0, 0, 1.5)", "conduction_bottom_at": "Γ", "least_direct_gap_eV": 3.79, "least_direct_gap_at": "Γ", "band_gap_with_spin_orbit_eV": 3.59, "valence_top_with_spin_orbit_at": "near k = (0, 0, 1.25)", "least_direct_gap_with_spin_orbit_eV": 3.62}, "structure": {"cell": {"a": 7.434, "c": 20.443}, "sites": [["Cs", "3a", 0, 0, 0], ["Na", "3a", 0, 0, 0.2081], ["Na", "3a", 0, 0, 0.7348], ["In", "3a", 0, 0, 0.5466], ["Br", "9b", 0.0122, 0.3097, 0.473], ["Br", "9b", 0.1231, 0.7776, 0.2967]], "relaxed_in": "r²SCAN+rVV10", "starting_structure": "a calculated one from the Alexandria database"}, "ground_state": {"method": "r²SCAN+rVV10", "program": "dft", "energy_above_hull_meV_per_atom": 67, "band_gap_eV": 3.08, "magnetic_order": "none"}, "run_times": {"this_property": ["HSE06 single point with band energies (10 atoms, 16 k-points, bands at 2 k-points): 26 s on 16 vCPUs (Intel Xeon).", "r²SCAN+SOC single point with band energies (10 atoms, 25 k-points, with a search for the band edges over many further k-points): 27 s on 16 vCPUs (Intel Xeon).", "HSE06+SOC single point with band energies (10 atoms, 16 k-points, bands at 2 k-points): 5.8 min on 16 vCPUs (Intel Xeon).", "r²SCAN single point, 2 runs (10 atoms): 17 s (3×3×3 k-mesh) and 20 s (5×5×5 k-mesh) on 4 vCPUs (Intel Xeon).", "r²SCAN single point with band energies, 2 runs (10 atoms, 3×3×3 k-mesh): 18 s (bands at 6 k-points) and 47 s (bands at 51 k-points) on 4 vCPUs (Intel Xeon).", "Together these used 1.9 vCPU-hours."]}}